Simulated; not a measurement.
{"what": "the P 2p and N 1s XPS lines at a defect", "defect": "a dangling bond on Si, backed by three N", "passivant": "P in place of the Si", "place": "2.0 Å into the amorphous Si₃N₄ from interface 1, Si₃N₄ under SiO₂", "stack": "SiO₂ on Si₃N₄", "series": ["XPS lines: one dangling bond's passivants (at H95, a dangling bond on Si, backed by three N) in a stack of SiO₂ on Si₃N₄, by the passivant"], "model": "The clean cell has 264 atoms and is 11.3 × 11.3 Å in the plane. It repeats 14 Å of amorphous Si₃N₄ and 12 Å of amorphous SiO₂, with no vacuum. The two glasses are one small, fully bonded network, of about 2.8 g/cm³ in the nitride and 2.3 in the oxide. 7% of the nitride's atoms are H, which its band edges and permittivity leave out. The cell is one of 48 networks that were annealed by switching bonds under a model of springs, with 11 H atoms on chosen sorts of site. The learned potential PET-MAD relaxed the lowest, and r²SCAN chose among eight for a low energy, a clean gap and a usual density. The cell was aged until 47 anneals and pushes with PET-MAD proposed nothing that r²SCAN put 0.01 eV lower. r²SCAN then relaxed its atoms and its period. A real interface has many local structures, and this is only one.", "method": "XPS binding energies by ΔSCF in VASP 6.6.1, with plane waves to 420 eV and PAW potentials, in the screened hybrid HSE06, the meta-GGA r²SCAN and the GGA PBEsol, each self-consistent. A binding energy is the total energy with one core electron taken from one atom, less the ground state's, with the atoms held. The valence electrons relax about the hole. The hole is spherical and has no spin, and the other core electrons are frozen, so there are no multiplets, spin–orbit splittings, satellites or widths. The structures were relaxed beforehand in our DFT code's HSE06. The runs have the one k-point (¼, ¼, ¼). The electron leaves the cell, and the hole's periodic images are removed by this study's own solution of Komsa and Pasquarello's model, with the layers' calculated optical permittivities. That leaves a lone hole at its nearest interface, with the thick layer on each side going on for ever, and with any layer of under 8.5 Å between them as it is. No layer has free carriers. The defect has the lowest form that a search found near its site, from starts that were built by rule or proposed by learned potentials. It's named as it was built, and its bonds show what it became. Only a few of the added and near atoms have a hole. Most near ones were picked for a bond to an added atom or for the largest change of their potential in our DFT code, so they aren't typical. Each charge has the spin that a search for lower electronic states found in our DFT code, and keeps it with the hole. Of the charges that stayed at the defect, those given are up to three that HSE06 has lowest as the Fermi level crosses the gap of amorphous Si₃N₄, with the one at its top, and the neutral one of a bare O vacancy. None under −4 was tried, and those over +4 only for some impurities and added protons. The defect's own images are removed by that model too, with static permittivities, and its cell is lined up with the clean stack at the far atoms. The PAW files are H, N, O, P_GW and Si_GW. VASP's warning from BRMIX comes once, as a charged cell's run starts from neutral atoms' densities, and is harmless there. Where mixing didn't settle, a run went on by direct minimisation, and any error from FEXCP is that first try's.", "known_errors": "Against measurements, this study's HSE06 values (r²SCAN's at metals) were off on average by 0.32 eV (28.4%) in 55 shifts of atoms at interfaces or defects (with the right sign in 50 of the 51 of 0.3 eV or more), 0.33 eV (12.1%) in 16 shifts between layers (with the right sign in 16 of the 16 of 0.3 eV or more) and 0.42 eV (42% of a typical shift of 1 eV) in 38 lines counted from another element's or from a metal's Fermi level. Our marks are 25% with nine right signs in ten for each of the first two groups, and 0.5 eV for the third. By those, the first misses. Without GeO₂'s values, whose miss led us to change Ge's PAW file, the first group was 0.29 eV (26.6%) off, and the first misses. 49 more measured values have no calculated one. A measured peak's assignment to a bonding is itself often inferred, and some were measured on another shell, as Ga's and Ge's 3d. As a test of the frozen core, HSE06's shifts between gas molecules were set against all-electron ΔSCF in PySCF: P 2p was, on average over 2 shifts, 0.44 eV (8%) too large; N 1s was, on average over 5 shifts, 0.07 eV (2%) off. In r²SCAN, a cell of twice the area moved six shifts in three clean stacks by up to 0.04 eV (4% of a shift of 1 eV), and a 4 × 4 mesh of k-points by up to 0.01. A shift between two layers includes this model's interface dipole. Its error can only be judged from the band offsets, which have the functional's own error too. In our DFT code's HSE06 its barrier for holes from amorphous Si₃N₄ into amorphous SiO₂, as a mean over its interfaces, is 0.28 eV (11%) under one laboratory's measurement. Over this study's defects the size checks average 0.02, 0.03 and 0.07 eV at charges 0, ±1 and ±2 (about 9, 3 and 6% of the initial-state changes), though far-reaching forms have none. At ±3 and ±4, where few have one, the correction for the defect's images averages 0.4 eV (25%). No higher charge has one, so those are the least sure. ", "notes": ["An unpaired electron splits the lines of the atoms that it lies on, and the values are of the mean.", "No value is given where it wasn't run, as r²SCAN's hole had drawn electrons into an empty level. That is so in HSE06 for P265 in charge +1.", "No value is given where the hole pulls an empty level under the filled ones, and draws electrons into it, which sudden photoemission need not do. That is so in r²SCAN and PBEsol for P265 in charge +1, N82 in charge +1 and N33 in charge +1.", "No value is given where a run didn't converge or gave no result. That is so in HSE06 for N82 in charge +1 and N33 in charge +1."], "conventions": "A shift is positive where the binding energy is higher, and counts from a layer's mean line in the clean stack: N 1s from that of the amorphous Si₃N₄. A mean line is that of the layer's regular inner atoms, with their mean initial state and the mean screening of up to three of them. A shift's initial-state part is that of the core's Kohn–Sham level in the ground state, and its final-state part is the rest, which comes from how the hole is screened. Each binding energy is calculated as a difference from the same line in a gas, and put on an absolute scale by the measured P 2p₃/₂ at 136.87 eV in PH₃ (as given in Perry, J. Am. Chem. Soc., 97, 4899, 1975, on an old scale that is probably about 0.2 eV low) and N 1s at 405.56 eV in NH₃ (as given in Huang, J. Chem. Theory Comput., 20, 7990, 2024). A shift uses no measured value. The valence edge of amorphous Si₃N₄ is its bulk's, at the layer's middle in the clean stack, in each functional's own bands, and a crystal's includes spin–orbit coupling. Its distance from this cell's last filled level is our DFT code's, with r²SCAN's for PBEsol. A measurement from the Fermi level is higher by that level's height over the edge. An IAO charge is an atom's charge in our DFT code's intrinsic atomic orbitals, in HSE06, without the hole. Atoms keep their numbers in the clean stack. A depth counts from the plane that divides two layers, which an interface's own atoms can lie on either side of. Both interfaces are Si₃N₄ under SiO₂. Added atoms follow the last. A change is an atom's binding energy with the defect, less its own in the clean stack. Places in Å count from the defect's centre, with z across the layers.", "mean_lines_of_the_clean_stack": [{"line": "N 1s", "layer": "amorphous Si₃N₄", "inner_atoms": 42, "of_which_a_hole_counts_in_the_mean": 3, "shift_eV": "the zero", "N 1s binding energy from the valence edge of amorphous Si₃N₄, eV": {"HSE06": 395.91, "r²SCAN": 396.47, "PBEsol": 396.85}, "standard_deviation_of_their_initial_state_shifts_in_PBEsol_eV": 0.38, "slope_of_the_layer's_initial_state_shifts_along_z_in_PBEsol_eV_per_nm": 0.0, "part of the line that is screening by the other layers, in the continuum model, eV": 0.05}], "the_same_atoms_in_the_clean_stack": [{"atom": "N82", "place": "0.4 Å into the amorphous Si₃N₄ from interface 1", "bonds_angstrom": {"H83": 1.014, "Si110": 1.71, "Si94": 1.712}, "bond_angles_degrees": [111, 111, 137], "iao_charge": -1.03, "N 1s shift, eV": {"HSE06": 0.86, "r²SCAN": 0.9, "PBEsol": 0.81}, "parts_of_PBEsol's_shift_eV": {"initial_state": 0.2, "final_state": 0.61}}, {"atom": "N33", "place": "1.9 Å into the amorphous Si₃N₄ from interface 1", "bonds_angstrom": {"Si109": 1.726, "Si151": 1.755, "Si94": 1.757}, "bond_angles_degrees": [109, 112, 119], "iao_charge": -1.1, "N 1s shift, eV": {"HSE06": 0.44, "r²SCAN": 0.44, "PBEsol": 0.41}, "parts_of_PBEsol's_shift_eV": {"initial_state": 0.22, "final_state": 0.19}}], "with_the_defect": [{"charge": "+1", "net_spin_moment_mu_B": 1, "hirshfeld_spins_in_dft's_HSE06": {"N33": 0.1, "N82": 0.13, "P265": 0.55}, "Fermi levels at which our DFT code's HSE06 has it lowest of the charges that stayed at the defect, in eV over the valence edge of amorphous Si₃N₄ where that layer comes nearest, in a gap of 4.44 eV": [0.0, 0.18], "place": "2.0 Å into the amorphous Si₃N₄ from interface 1", "new_bonds_angstrom": {"N28–P265": 1.62, "N33–P265": 1.66, "N82–P265": 1.64}, "atoms_with_a_hole": [{"atom": "P265", "which": "added", "place": "2.0 Å into the amorphous Si₃N₄ from interface 1", "bonds_angstrom": {"N28": 1.623, "N82": 1.638, "N33": 1.661}, "bond_angles_degrees": [103, 109, 113], "iao_charge": 1.42}, {"atom": "N82", "which": "bonded to the added P", "place": "0.5 Å into the amorphous Si₃N₄ from interface 1", "bonds_angstrom": {"H83": 1.026, "P265": 1.638, "Si110": 1.791}, "bond_angles_degrees": [105, 110, 137], "iao_charge": -0.94}, {"atom": "N33", "which": "bonded to the added P", "place": "1.9 Å into the amorphous Si₃N₄ from interface 1", "bonds_angstrom": {"P265": 1.661, "Si109": 1.778, "Si151": 1.819}, "bond_angles_degrees": [108, 112, 119], "iao_charge": -1.03}], "near_atoms_angstrom": {"P265": [0.0, 0.0, 0.0], "N28": [0.82, 1.11, -0.85], "N82": [-0.39, 0.63, 1.46], "N33": [1.06, -1.27, 0.1], "H83": [-0.19, 1.63, 1.39], "Si151": [1.45, -1.83, -1.59], "Si109": [2.4, -0.93, 1.22], "Si128": [2.45, 1.66, -0.28], "Si111": [1.47, 1.04, -2.48], "Si110": [-1.65, 0.35, 2.7], "O196": [-3.02, 1.17, 0.14], "H89": [-0.66, -2.88, -1.52], "N72": [3.27, 0.44, 0.64], "O209": [-2.57, -0.83, 2.04], "N27": [1.8, -0.61, -2.81], "N88": [0.1, -2.67, -2.16], "N42": [-1.37, 3.17, 0.47]}, "PBEsol's initial-state changes of the near atoms' lines, with no hole, eV": {"N28 1s": 1.65, "N82 1s": 1.9, "N33 1s": 1.76, "Si151 2p": 0.84, "Si109 2p": 0.86, "Si128 2p": 0.85, "Si111 2p": 0.84, "Si110 2p": 0.99, "O196 1s": 0.53, "N72 1s": 0.75, "O209 1s": 0.65, "N27 1s": 0.68, "N88 1s": 0.7, "N42 1s": 0.63}}, {"charge": "0", "net_spin_moment_mu_B": 0, "Fermi levels at which our DFT code's HSE06 has it lowest of the charges that stayed at the defect, in eV over the valence edge of amorphous Si₃N₄ where that layer comes nearest, in a gap of 4.44 eV": [0.19, 4.44], "place": "2.1 Å into the amorphous Si₃N₄ from interface 1", "new_bonds_angstrom": {"N28–P265": 1.71, "N33–P265": 1.76, "N82–P265": 1.7}, "atoms_with_a_hole": [{"atom": "P265", "which": "added", "place": "2.1 Å into the amorphous Si₃N₄ from interface 1", "bonds_angstrom": {"N82": 1.703, "N28": 1.707, "N33": 1.761}, "bond_angles_degrees": [94, 102, 104], "iao_charge": 0.99, "P 2p₃/₂ binding energy from the valence edge of amorphous Si₃N₄, eV": {"HSE06": 130.2, "r²SCAN": 130.71, "PBEsol": 130.85}}, {"atom": "N82", "which": "bonded to the added P", "place": "0.5 Å into the amorphous Si₃N₄ from interface 1", "bonds_angstrom": {"H83": 1.014, "P265": 1.703, "Si110": 1.731}, "bond_angles_degrees": [112, 114, 134], "iao_charge": -0.96, "N 1s shift, eV": {"HSE06": 1.09, "r²SCAN": 1.13, "PBEsol": 1.03}, "parts_of_PBEsol's_shift_eV": {"initial_state": 0.63, "final_state": 0.4}, "change_eV": {"HSE06": 0.23, "r²SCAN": 0.23, "PBEsol": 0.22}, "parts_of_PBEsol's_change_eV": {"initial_state": 0.43, "final_state": -0.21}}, {"atom": "N33", "which": "bonded to the added P", "place": "1.9 Å into the amorphous Si₃N₄ from interface 1", "bonds_angstrom": {"Si109": 1.727, "P265": 1.761, "Si151": 1.761}, "bond_angles_degrees": [106, 118, 120], "iao_charge": -1.05, "N 1s shift, eV": {"HSE06": 0.45, "r²SCAN": 0.45, "PBEsol": 0.42}, "parts_of_PBEsol's_shift_eV": {"initial_state": 0.41, "final_state": 0.01}, "change_eV": {"HSE06": 0.01, "r²SCAN": 0.01, "PBEsol": 0.01}, "parts_of_PBEsol's_change_eV": {"initial_state": 0.19, "final_state": -0.18}}], "near_atoms_angstrom": {"P265": [0.0, 0.0, 0.0], "N82": [-0.21, 0.63, 1.57], "N28": [1.02, 1.17, -0.72], "N33": [1.29, -1.19, 0.18], "H83": [0.44, 1.37, 1.8], "Si151": [1.65, -1.75, -1.45], "Si109": [2.57, -0.85, 1.29], "H89": [-0.57, -2.45, -1.66], "Si111": [1.63, 1.11, -2.34], "O196": [-2.82, 1.25, 0.25], "Si128": [2.59, 1.72, -0.16], "Si110": [-1.43, 0.43, 2.78], "O209": [-2.4, -0.75, 2.17], "N88": [0.33, -2.65, -2.06], "N27": [1.99, -0.53, -2.7], "N42": [-1.17, 3.27, 0.56], "N72": [3.47, 0.54, 0.77]}, "PBEsol's initial-state changes of the near atoms' lines, with no hole, eV": {"N82 1s": 0.43, "N28 1s": 0.36, "N33 1s": 0.19, "Si151 2p": 0.0, "Si109 2p": 0.0, "Si111 2p": 0.07, "O196 1s": -0.03, "Si128 2p": 0.01, "Si110 2p": 0.14, "O209 1s": 0.01, "N88 1s": -0.03, "N27 1s": 0.0, "N42 1s": -0.03, "N72 1s": 0.02}}], "agreement_of_the_functionals_on_the_changes": {"margin": 0.1, "all methods": {"on_each_atom's_sign": {"agree": 1, "disagree": 0, "too_close_to_tell": 1}, "on_each_pair's_order": {"agree": 1, "disagree": 0}}, "r²SCAN against HSE06": {"on_each_atom's_sign": {"agree": 1, "disagree": 0, "too_close_to_tell": 1}, "on_each_pair's_order": {"agree": 1, "disagree": 0}, "mean_difference": 0.0, "mean_absolute_difference_as_percent_of_the_mean_size": 0.0, "mean_absolute_difference_in_changes_between_atoms_as_percent_of_their_mean_size": 0.0}, "PBEsol against HSE06": {"on_each_atom's_sign": {"agree": 1, "disagree": 0, "too_close_to_tell": 1}, "on_each_pair's_order": {"agree": 1, "disagree": 0}, "mean_difference": -0.005, "mean_absolute_difference_as_percent_of_the_mean_size": 4.2, "mean_absolute_difference_in_changes_between_atoms_as_percent_of_their_mean_size": 4.5}}, "median minutes for one hole on 32 CPUs, with each functional starting from the last one's orbitals": {"PBEsol": 3.6, "r²SCAN": 4.3, "HSE06": 15.9}, "run_times": ["single points of the ground state in VASP, in PBEsol, then r²SCAN, then HSE06, 3 runs (263 to 264 atoms): 1,714 to 3,539 s each on 32 vCPUs (AMD EPYC, Intel Xeon).", "single points with a core hole in VASP, in PBEsol, then r²SCAN, then HSE06, 10 runs (263 to 264 atoms): 905 to 10,622 s each on 32 vCPUs (AMD EPYC, Intel Xeon).", "single points with a core hole in VASP, in PBEsol, then r²SCAN (263 atoms): 1,275 s on 32 vCPUs (AMD EPYC)."]}